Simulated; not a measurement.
{"formula": "Ga2Nb3S6", "space_group": "R32", "property": "Bader charges", "method": {"name": "r²SCAN+rVV10, with Bader's analysis of the density", "program": "our DFT code", "known_error": "In our tests on over 100 crystals, our DFT code's and VASP's mean charges of an element differed by 0.01 e in the median, and by about 0.3 e at most, in perchlorates, where our DFT code's match a calculation with all the electrons."}, "notes": ["A Bader charge is not an oxidation state: in a salt it's usually smaller, and in an alloy it also counts how the atoms share the space.", "Our own script averages the atoms' charges, and gives any maximum of the density on a bond between two like atoms of a non-metal or metalloid to those atoms.", "Electrons between the atoms, as in an electride, count as an atom's unless the density has a maximum there."], "structure": {"cell": {"a": 5.784, "c": 23.372}, "sites": [["Ga", "6c", 0, 0, 0.1431], ["Nb", "3a", 0, 0, 0], ["Nb", "6c", 0, 0, 0.3333], ["S", "18f", 0.0001, 0.3347, 0.0669]], "relaxed_in": "r²SCAN+rVV10", "starting_structure": "a calculated one, made by putting other elements into a structure from the Materials Project or the Crystallography Open Database and relaxing it with the learned potential PET-OMat"}, "values": {"mean_charges_e": {"Ga": 0.64, "Nb": 1.58, "S": -1.0}, "mean_basin_volumes_Å3": {"Ga": 23.4, "Nb": 13.0, "S": 22.9}}, "ground_state": {"method": "r²SCAN+rVV10", "program": "our DFT code", "energy_above_hull_meV_per_atom": 88, "magnetic_order": "none"}, "run_times": {"this_property": ["Our DFT code, r²SCAN+rVV10 single point with Bader charges (11 atoms, 500 k-points): 14 s on 16 vCPUs (AMD EPYC)."]}}